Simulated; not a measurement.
{"formula": "HgZnSe2", "space_group": "P-4m2", "property": "Seebeck coefficient against doping and temperature", "of": {"carriers": "electrons"}, "method": {"name": "Boltzmann equation at a constant relaxation time, on HSE06's bands with spin–orbit coupling, as our own script fitted them to its levels and r²SCAN's", "program": "The DFT code and BoltzTraP2 26.3.1", "known_error": "In our tests on 16 doped crystals with gaps under 1 eV in r²SCAN, it missed 66 measured coefficients by 20 μV/K in the median, and nine in ten by under 70."}, "notes": ["BoltzTraP2 interpolated the bands from 141 k-points that symmetry leaves distinct, and misses further points near the edges by about 1 meV.", "Each mass is that of one parabolic band with as many electrons and the same conductivity or Seebeck coefficient.", "The values without an axis are for grains of all orientations side by side.", "While one sign of carrier conducts, the coefficient depends on how the relaxation time changes with energy, and not on its length. The second set of values has scattering in proportion to the density of states, which in doped crystals missed measurements by more, nearly always falling short, and sometimes had the wrong sign.", "The highest power factor is sought among the dopings of 10¹⁷ to 10²¹ per cm³ that give the coefficient the carriers' own sign, and leave the Fermi level within 0.5 eV of the gap.", "Doping only moves the Fermi level in the static crystal's bands, which is crude at 10²¹ per cm³. Phonon drag and polarons are left out, and whether the crystal can be so doped or so heated isn't calculated."], "caution": "Some of these results are doubtful; see the notes after them.", "values": {"net_doping_per_cm3": [1e+18, 1e+19, 1e+20, 1e+21], "seebeck_coefficient_microvolt_per_K": {"300 K": [-176, -55, null, null], "600 K": [-264, -106, null, null], "900 K": [-320, -149, null, null]}, "seebeck_coefficient_with_scattering_by_density_of_states_microvolt_per_K": {"300 K": [-127, -23, null, null], "600 K": [-204, -54, null, null], "900 K": [-254, -86, null, null]}, "seebeck_coefficient_by_axis_microvolt_per_K": {"a": {"300 K": [-176, -54, null, null], "600 K": [-263, -105, null, null], "900 K": [-318, -148, null, null]}, "c": {"300 K": [-178, -56, null, null], "600 K": [-267, -108, null, null], "900 K": [-323, -152, null, null]}}, "conductivity_over_relaxation_time_1e18_per_ohm_m_s": {"300 K": [0.33, 2.7, null, null], "600 K": [0.3, 2.5, null, null], "900 K": [0.27, 2.4, null, null]}, "conductivity_over_relaxation_time_by_axis_1e18_per_ohm_m_s": {"a": {"300 K": [0.36, 2.8, null, null], "600 K": [0.32, 2.7, null, null], "900 K": [0.29, 2.5, null, null]}, "c": {"300 K": [0.28, 2.3, null, null], "600 K": [0.26, 2.2, null, null], "900 K": [0.24, 2.1, null, null]}}, "undoped_seebeck_coefficient_microvolt_per_K": {"600 K": -524, "900 K": -348}, "undoped_seebeck_coefficient_with_scattering_by_density_of_states_microvolt_per_K": {"600 K": -672, "900 K": -443}, "undoped_seebeck_coefficient_by_axis_microvolt_per_K": {"a": {"600 K": -518, "900 K": -347}, "c": {"600 K": -537, "900 K": -350}}, "undoped_conductivity_over_relaxation_time_1e18_per_ohm_m_s": {"600 K": 0.0012, "900 K": 0.031}, "undoped_conductivity_over_relaxation_time_by_axis_1e18_per_ohm_m_s": {"a": {"600 K": 0.0013, "900 K": 0.033}, "c": {"600 K": 0.001, "900 K": 0.027}}, "undoped_carriers_of_each_sign_per_cm3": {"600 K": 3400000000000000.0, "900 K": 1e+17}, "fermi_level_above_the_conduction_band_bottom_eV": {"300 K": [0.03, 0.19, null, null], "600 K": [-0.02, 0.17, null, null], "900 K": [-0.09, 0.14, null, null]}, "conductivity_mass_in_electron_masses": {"300 K": [0.085, 0.11, null, null], "600 K": [0.095, 0.11, null, null], "900 K": [0.11, 0.12, null, null]}, "seebeck_mass_in_electron_masses": {"300 K": [0.078, 0.086, null, null], "600 K": [0.082, 0.09, null, null], "900 K": [0.087, 0.094, null, null]}, "highest_power_factor_over_relaxation_time_1e10_W_per_m_K2_s": {"300 K": 1.1, "600 K": 2.9, "900 K": 5.3}, "doping_at_that_power_factor_per_cm3": {"300 K": 2e+18, "600 K": 6e+18, "900 K": 1e+19}, "seebeck_coefficient_at_that_power_factor_microvolt_per_K": {"300 K": -137, "600 K": -136, "900 K": -131}, "gap_of_these_bands_eV": 0.79}, "structure": {"cell": {"a": 4.135, "c": 5.965}, "sites": [["Hg", "1a", 0, 0, 0], ["Zn", "1c", 0.5, 0.5, 0.5], ["Se", "2g", 0, 0.5, 0.2772]], "relaxed_in": "r²SCAN+rVV10", "starting_structure": "a calculated one from the Open Quantum Materials Database"}, "ground_state": {"method": "r²SCAN+rVV10", "program": "dft", "energy_above_hull_meV_per_atom": 27, "magnetic_order": "none"}, "notes_on_the_results": {"notes": ["The bands are r²SCAN's, corrected by a fit to HSE06's own levels at 58 k-points. Near the edges the fit misses a point that is left out of it by about 4 meV, on average.", "The bands have a gap of 0.79 eV, against a gap of 0.30 eV in r²SCAN with spin–orbit coupling.", "Within 0.3 eV of their bottom, the conduction bands have minima at Γ (one valley).", "The undoped values hang on the gap, and the coefficient above all on the assumption that electrons and holes have the same relaxation time. At 600 K they hold only for a perfect crystal, since a real one's defects can outnumber so few carriers. At 300 K the gap is too wide for the sums to give them.", "A null Seebeck coefficient at one doping is where the Fermi level would lie over 0.5 eV beyond the gap, which wasn't calculated.", "The remaining notes are on the crystal's structure and ground state.", "Another structure of this formula, one from Alexandria in space group I-42d, lies 11 meV per atom below the crystal.", "In r²SCAN+rVV10, a gap as narrow as this crystal's is often half the real one, or less."]}, "run_times": {"this_property": ["r²SCAN single point, 2 runs (4 atoms): 8 s (96 k-points) and 8 s (392 k-points) on 4 vCPUs (AMD EPYC).", "r²SCAN single point with band energies, 3 runs (4 atoms, 216 k-points): from 6 s (bands at 3 k-points) to 12 s (bands at 138 k-points) on 4 vCPUs (AMD EPYC), summing to 25 s.", "r²SCAN+SOC single point with band energies, 6 runs (4 atoms, 245 k-points): from 20 s (bands at 19 k-points) to 56 s (bands at 46 k-points) on 4 vCPUs (Intel Xeon), summing to 4.0 min.", "Gaussian-process model of a hybrid's correction to the bands, 3 runs: 1 to 2 s each on 4 vCPUs (AMD EPYC), summing to 4 s.", "HSE06+SOC single point with band energies, 2 runs (4 atoms, 64 k-points, light settings): 30 s (bands at 24 k-points) and 81 s (bands at 19 k-points) on 16 vCPUs.", "BoltzTraP2, band interpolation and Boltzmann transport (4 atoms, 8 bands, 141 irreducible k-points): 14 s on 4 vCPUs (AMD EPYC).", "BoltzTraP2, band interpolation and search for valleys (4 atoms, 8 bands, 141 irreducible k-points): 13 s on 4 vCPUs (AMD EPYC).", "Together these used 50 vCPU-minutes."]}}